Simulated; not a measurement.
{"formula": "Ba3Sr6Mg", "space_group": "P2_1/m", "property": "magnetic ground state among collinear orders", "method": {"name": "r²SCAN", "program": "dft", "known_error": "On metals with no moment on V to Ni or in an f shell in our tests, it told rightly whether a magnet has a net moment or is an antiferromagnet in 4 of 7, gave moments to 7 of 18 that have no magnetic order, and made weak magnets' moments several times too large. Its competing phases and elements may have used any of our builds. Put on one zero, their energies agreed within 0.13 meV per atom in nine of ten, but about one magnetic run in fifty ended in another state."}, "notes": ["The moments are spins alone, and a site's is that within a sphere whose radius is about 0.4 of its atom's shortest bond.", "A label such as Ba1 counts that element's sites, in the structure's order."], "caution": "Some of these results are doubtful; see the notes after them.", "structure": {"cell": {"a": 13.995, "b": 4.447, "c": 18.708, "beta": 101.36}, "sites": [["Ba", "2e", 0.0718, 0.25, 0.3046], ["Ba", "2e", 0.229, 0.25, 0.7877], ["Ba", "2e", 0.6078, 0.25, 0.345], ["Sr", "2e", 0.1221, 0.25, 0.5577], ["Sr", "2e", 0.3662, 0.25, 0.4523], ["Sr", "2e", 0.492, 0.25, 0.1083], ["Sr", "2e", 0.6612, 0.25, 0.7477], ["Sr", "2e", 0.7421, 0.25, 0.0095], ["Sr", "2e", 0.9978, 0.25, 0.9032], ["Mg", "2e", 0.2066, 0.25, 0.1251]], "relaxed_in": "r²SCAN", "starting_structure": "a calculated one from the Alexandria database"}, "values": {"magnetic_order": "antiferromagnetic", "kind_of_order_is_decided_in_this_method": true, "net_moment_μB_per_formula_unit": 0.0}, "ground_state": {"method": "r²SCAN", "program": "dft", "energy_above_hull_meV_per_atom": 34}, "notes_on_the_results": {"notes": ["By their coarse meshes of k-points, the list's energies can be several meV off.", "Spins are parallel out to 6.09 Å, and opposed in all of the Ba2–Mg pairs at 6.38 Å and in none at 6.98 Å. DFT often gives a metal weak moments that the real one lacks, so this one's may not be real.", "This is the lowest state found from 28 collinear starts. The list's distances and energies, per magnetic atom, are from rougher runs with fewer k-points, on one structure close to the final one. With the two compared states relaxed and with the full k-points, this state lies 42 meV per magnetic atom below parallel spins. The list leaves out further states, from +53 up. The atoms that count as magnetic here are 2/3 of the Ba and all of the Mg."]}}